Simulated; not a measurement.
{"property": "capture of carriers at a defect's level", "host": "zinc-blende GaAs", "formula": "GaAs", "space_group": "F-43m", "defect": "Cu on a site of Ga next to Te on a site of As", "symbol": "Cu_Ga–Te_As", "level": "(0/-1)", "series": ["Capture at the levels of Cu_Ga–Te_As in zinc-blende GaAs", "Capture at the (0/-1) level of Cu_Ga in zinc-blende GaAs, alone and with a neighbouring defect", "Capture at the (0/-1) level of Te_As in zinc-blende GaAs, alone and with a neighbouring defect"], "method": "Every value is calculated by DFT, and not measured, in our plane-wave PAW DFT code. Each is under its method's name: the screened hybrid HSE06; DD-r²SCAN, which is r²SCAN with a share of 1/ε∞ = 0.086 of unscreened exact exchange; the middle-range hybrid HISS; or plain r²SCAN, whose gap is too narrow. The cell has 216 sites, on r²SCAN's lattice, with one mean-value k-point and smooth cutoffs centred on 360 eV (HSE06 and HISS) and 450 eV (DD-r²SCAN and r²SCAN). The defect's runs and the band edges take large frozen cores for As. Each charge's start came from a search of many sites, shapes and spins in r²SCAN and HSE06, on an earlier build. HSE06 relaxed those starts. To find two states that a downhill path joins, one charge's structure is then given the other charge and relaxed. Each method relaxed both states at those spins, and followed each along the line through the minima, with closed shells kept unpolarised. Lower electronic states were searched for at both minima's structures, and not at the other points. The points take a looser SCF tolerance than the default, which moved a test's energy by under 0.2 meV. Where the carrier leaves its orbital on the defect, the difference of the two curves is extended as a straight line. Levels have Kumagai and Oba's correction (Phys. Rev. B 89, 195205), and count from that method's own band edges. The ions beyond the cell are added, as a second vibration that a point charge displaces, to the relaxation energies, Huang–Rhys factors, light, barriers and cross-sections. Cross-sections follow Alkauskas, Yan and Van de Walle (Phys. Rev. B 90, 075202), on each method's anharmonic curves. All take HSE06's electron–phonon coupling with the bands within 26 meV of the edge, uncorrected for the cell's charge, and a point charge's Sommerfeld factor at HSE06's harmonic mean mass. That analysis is by our own code. There is no spin–orbit coupling, dispersion term, vibrational entropy or narrowing of the gap by vibrations.", "lab_check": {"result": "This kind missed most of the marks that were set before it was compared with measurements. Only its levels passed. The figures are HSE06's, mostly for Si, Ge and GaN, and no gate oxide or silicon nitride was checked.", "levels": "Passed in HSE06 and DD-r²SCAN, and missed in the other two. 55 of 57 were found, and missed by 0.13 eV on average (10% of the gap), and by up to 0.67. DD-r²SCAN's missed by 0.13, HISS's by 0.18 and r²SCAN's by 0.28. Differences within a host missed by 0.14 eV, which is 90% of their mean size, though those over 0.2 eV had the right sign in 93% of pairs. The only three in oxides (Ga₂O₃ and ZnO) were all about 0.4 eV too shallow (34 to 71% of their depth). HSE06's gaps of GaN and AlN are 8% too narrow, and the other hybrids' 5 to 16% too wide. Oxides' gaps may be further off.", "relaxation_energies": "Missed. 20 were too large by 0.17 eV on average (53% of the measured mean), as an offset and not a factor, and the other hybrids' were larger still. In GaN about 0.07 eV of that comes from how the measured ones are defined. Changes within a host were good to 28%, and those over 0.1 eV had the right sign in 96% of pairs. Ten phonon energies were 37% too low, largely as they leave out the ions beyond the cell.", "light": "Missed. All 16 energies were too low, by 0.45 eV on average (17%; DD-r²SCAN's missed by 12% and HISS's by 11%) and by up to 1.3 in ZnO, though changes over 0.2 eV within a host all had the right sign. Ten widths in GaN were within 11% on average, but their order was unreliable.", "cross_sections": "Missed badly. 30 of 44 got a value. The 16 that release under three times their relaxation energy were off by a median factor of 10, and by up to 10⁵. The other 14 were off by a median factor of about 6,000, and by up to 10¹⁰ or more, nearly all too low, as were all 7 at attractive centres.", "barriers": "Missed. The cross-sections' own had a value for only 11, which missed by 0.02 eV on average, or as much as their size. Of the 16 classical barriers on the curves, 8 were under 0.1 eV, and the rest were 0.12 to 2.3 eV. So a high barrier or a small cross-section here doesn't show that the real capture is slow."}, "known_error": "A random sample, of 69 levels of 25 defects, was repeated in HSE06 in a cell about twice as large, at one k-point. In gaps over 2 eV the levels moved by 0.3% of the gap on average, the relaxation energies by 1.5% of their mean and the barriers by 5% of theirs. In narrower gaps those were 1.3%, 7% and 27%, the last mostly in a few cases. Cross-sections typically moved under twofold, but at worst by over 10⁵ (in Ge). By the later, fuller set of those repeats, about one in nine distances between the minima, and one in seven Huang–Rhys factors, moved by 10% or more. Searching 26 crossings in all coordinates changed their barriers by about 20% of their mean, and lowered 5 by over 0.1 eV. In a small cell, VASP's HSE06 repeated 172 sums of the two relaxation energies to 0.3% of their mean in the wider gaps, and to 0.5% in the narrower. In one more it ended in another electronic state, and was 55% higher. A barrier that rests on an extended curve is rough. Searching 61 defects again, with three times the random moves, found a lower state at 7 of their 183 stable charges (4%).", "definitions": "Q is the mass-weighted distance along the straight line from the higher charge's minimum (x = 0) to the lower's (x = 1). A charge's relaxation energy is its energy at the other's structure above its own minimum. Its phonon energy is from the cell's curvature along Q about that minimum, and its Huang–Rhys factor counts the phonons in its relaxation. A barrier on the curves is the least classical energy at which the two states meet, with the carrier at its band's edge. Tunnelling or a crossing off the line can make a real activation energy far lower, and a repulsive centre's field adds to it. Marcus's is (released − λ)²/4λ, for the mean relaxation energy λ, where the two are within twofold. A capture is inverted if it releases more than the final charge's relaxation energy. Light's energies are vertical ones, between the level and that band's edge. They're given where they lie in the gap and both charges keep the carrier on the defect, and don't show that it glows. A width is at half height, for a Gaussian. It takes one vibration along the line for all those in the cell, and so is narrower than they would give wherever soft and stiff ones both take part. A cross-section is for direct capture by many phonons alone, into one final structure, and is the coefficient over √(3kT/m), with the density-of-states mass. It leaves out capture through excited or hydrogen-like states, other vibrations, Auger capture and light, so a real one can be far larger. The carrier is taken to be in its band, though many oxides trap holes by themselves. A host's atom between the sites, with an empty site beside it, has sometimes just swung aside by about 1 Å, with its bonds whole. A small v is a vacancy.", "notes_with_values_in_HSE06_unless_they_name_another_method": ["Some of these results are doubtful; see the notes after them."], "band_gap_eV": {"HSE06": 1.35, "DD-r²SCAN": 1.35, "HISS": 1.72, "r²SCAN": 0.96}, "level_above_valence_band_eV": {"HSE06": 0.25, "DD-r²SCAN": 0.32, "HISS": 0.31, "r²SCAN": 0.21}, "distance_between_the_minima_u½Å": {"HSE06": 1.92, "DD-r²SCAN": 1.71, "HISS": 2.02, "r²SCAN": 1.45}, "longest_move_of_an_atom_Å": {"HSE06": 0.07, "DD-r²SCAN": 0.06, "HISS": 0.07, "r²SCAN": 0.05}, "part_of_each_relaxation_energy_from_ions_beyond_the_cell_eV": 0.01, "states": [{"charge": 0, "net_spin_μB": 1, "structure_in_HSE06": "One Te lies on a 4-fold site of As, with 1 Cu at 2.58 Å and 3 Ga at 2.64 Å. One Cu lies on a 4-fold site of Ga, with 3 As at 2.34 to 2.37 Å and 1 Te at 2.58 Å. Those two atoms are 2.58 Å apart.", "relaxation_energy_eV": {"HSE06": 0.08, "DD-r²SCAN": 0.08, "HISS": 0.11, "r²SCAN": 0.06}, "phonon_energy_meV": {"HSE06": 13, "DD-r²SCAN": 13, "HISS": 14, "r²SCAN": 13}, "Huang_Rhys_factor": {"HSE06": 5.8, "DD-r²SCAN": 5.0, "HISS": 7.0, "r²SCAN": 3.6}}, {"charge": -1, "net_spin_μB": 0, "structure_in_HSE06": "One Te lies on a 4-fold site of As, with 1 Cu at 2.56 Å and 3 Ga at 2.63 Å. One Cu lies on a 4-fold site of Ga, with 3 As at 2.35 Å and 1 Te at 2.56 Å. Those two atoms are 2.56 Å apart.", "relaxation_energy_eV": {"HSE06": 0.1, "DD-r²SCAN": 0.09, "HISS": 0.12, "r²SCAN": 0.07}, "phonon_energy_meV": {"HSE06": 14, "DD-r²SCAN": 15, "HISS": 15, "r²SCAN": 14}, "Huang_Rhys_factor": {"HSE06": 6.5, "DD-r²SCAN": 5.5, "HISS": 7.6, "r²SCAN": 4.0}}], "electron_capture": {"reaction": "Cu_Ga–Te_As(0) + e⁻ → Cu_Ga–Te_As(-1)", "centre": "neutral", "energy_released_eV": {"HSE06": 1.1, "DD-r²SCAN": 1.02, "HISS": 1.41, "r²SCAN": 0.75}, "barrier_on_the_curves_eV": {"HSE06": 1.92, "DD-r²SCAN": 1.87, "HISS": "over 2.5", "r²SCAN": 1.21}, "Marcus's_barrier_eV": {"HSE06": "over 2.5", "DD-r²SCAN": "over 2.5", "HISS": "over 2.5", "r²SCAN": 1.91}, "emitted_light_eV": {"HSE06": 1.0, "DD-r²SCAN": 0.94, "HISS": 1.29, "r²SCAN": 0.68}, "its_width_at_0_K_eV": {"HSE06": 0.1, "DD-r²SCAN": 0.1, "HISS": 0.11, "r²SCAN": 0.09}, "absorbed_light_that_frees_the_carrier_eV": {"HSE06": 1.18, "DD-r²SCAN": 1.1, "HISS": 1.52, "r²SCAN": 0.81}, "doubts_on_the_cross_section": "In HSE06 the capture releases over three times its relaxation energy, where one vibration gives far too little, and other routes usually take over. The coupling along the line is very weak, as it is where symmetry forbids it, so other vibrations, or a band just past the edge, may carry the capture.", "direct_multiphonon_cross_section_at_300_K_cm²": {"HSE06": "under 1e-24", "DD-r²SCAN": "under 1e-24", "HISS": "under 1e-24", "r²SCAN": "under 1e-24"}, "in_HSE06": {"coupling_eV_per_u½Å": 0.0001, "coupling_taken_at": "Cu_Ga–Te_As(-1)", "Sommerfeld_factor_at_300_K": 1.0}}, "hole_capture": {"reaction": "Cu_Ga–Te_As(-1) + h⁺ → Cu_Ga–Te_As(0)", "centre": "attractive", "energy_released_eV": {"HSE06": 0.25, "DD-r²SCAN": 0.32, "HISS": 0.31, "r²SCAN": 0.21}, "barrier_rests_on_an_extended_curve_in": "HSE06, DD-r²SCAN, HISS and r²SCAN", "barrier_on_the_curves_eV": {"HSE06": 0.11, "DD-r²SCAN": 0.25, "HISS": 0.11, "r²SCAN": 0.12}, "Marcus's_barrier_eV": {"HSE06": 0.07, "DD-r²SCAN": 0.18, "HISS": 0.08, "r²SCAN": 0.09}, "emitted_light_eV": {"HSE06": 0.17, "DD-r²SCAN": 0.25, "HISS": 0.2, "r²SCAN": 0.15}, "its_width_at_0_K_eV": {"HSE06": 0.08, "DD-r²SCAN": 0.08, "HISS": 0.09, "r²SCAN": 0.08}, "absorbed_light_that_frees_the_carrier_eV": {"HSE06": 0.35, "DD-r²SCAN": 0.41, "HISS": 0.43, "r²SCAN": 0.28}, "doubts_on_the_cross_section": "In HSE06 the capture releases over three times its relaxation energy, where one vibration gives far too little, and other routes usually take over.", "direct_multiphonon_cross_section_at_300_K_cm²": {"HSE06": 2.2e-14, "DD-r²SCAN": 6.6e-16, "HISS": 1.8e-14, "r²SCAN": 1.6e-14}, "its_range_among_the_hybrids_in_decades": 1.5, "in_HSE06": {"coupling_eV_per_u½Å": 0.027, "coupling_taken_at": "Cu_Ga–Te_As(0)", "Sommerfeld_factor_at_300_K": 4.5, "coefficient_at_300_K_cm³_per_s": 3.3e-07, "cross_section_cm²": {"150 K": 8e-15, "450 K": 3.6e-14}, "its_activation_energy_near_300_K_eV": 0.04}}, "agreement_between_methods": {"the_level_lies": {"in the gap's lower half": "HSE06, DD-r²SCAN, HISS and r²SCAN"}, "the_lower_barrier_on_the_curves_is": {"the hole's": "HSE06, DD-r²SCAN, HISS and r²SCAN"}, "the_electron's_capture_is": {"inverted": "HSE06, DD-r²SCAN, HISS and r²SCAN"}, "the_hole's_capture_is": {"inverted": "HSE06, DD-r²SCAN, HISS and r²SCAN"}, "range_of_λ_among_the_hybrids_as_percent_of_its_mean": 34}, "atoms_in_HSE06": {"orbital_that_takes_the_carrier": "By Löwdin's projections at x = 0.5 and one k-point, which can make like atoms differ, it has 16% on As3 (mostly p), 15% on As2 (mostly p) and 13% on Cu1 (mostly d), and 21% on the half of the atoms that is furthest from the defect.", "bonds_and_near_distances_that_change_most_Å_from_0_to_-1": ["As2–Ga4 2.461 → 2.414", "Ga5–As3 2.461 → 2.414", "As3–Cu1 2.374 → 2.349", "As2–Cu1 2.370 → 2.349", "Ga5–As5 2.478 → 2.458", "Ga4–As4 2.478 → 2.458"], "columns": "atom | place at x = 0, in Å from the defect's middle | move to x = 1, in Å | moments at x = 0 and 1, in μB | Bader charges likewise", "nearest_atoms": ["Te1 | -0.73 -0.75 0.75 | 0.01 0.01 -0.01 | 0.01 0.00 | -0.55 -0.54", "Cu1 | 0.73 0.75 -0.75 | 0.03 -0.01 0.02 | 0.19 0.00 | 0.21 0.16", "As1 | -0.73 2.05 -2.04 | 0.01 -0.02 0.02 | 0.02 0.00 | -0.75 -0.72", "As2 | 2.11 -0.72 -2.00 | -0.06 -0.02 -0.03 | 0.14 0.00 | -0.68 -0.72", "As3 | 2.10 2.01 0.72 | -0.06 0.03 0.02 | 0.15 0.00 | -0.67 -0.72", "Ga1 | 0.75 -2.30 2.30 | 0.00 0.01 -0.01 | 0.00 0.00 | 0.80 0.80", "Ga2 | -2.29 0.72 2.29 | 0.02 0.00 -0.01 | 0.00 0.00 | 0.80 0.80", "Ga3 | -2.29 -2.29 -0.72 | 0.02 0.01 0.00 | 0.00 0.00 | 0.80 0.80", "Ga4 | 0.68 -2.13 -3.43 | 0.04 -0.03 -0.03 | 0.02 0.00 | 0.80 0.81", "Ga5 | 0.68 3.43 2.13 | 0.04 0.03 0.03 | 0.02 0.00 | 0.80 0.81", "As4 | 2.08 -3.59 -4.87 | 0.00 -0.03 -0.03 | 0.04 0.00 | -0.80 -0.82", "As5 | 2.07 4.87 3.59 | 0.00 0.03 0.03 | 0.04 0.00 | -0.80 -0.82"]}, "curves_in_HSE06": {"columns": "x | Q in u½Å | the cell's energy in eV above its own minimum, of Cu_Ga–Te_As(0) | of Cu_Ga–Te_As(-1). Brackets mark a point that the curve leaves out, as one charge's electrons are changing their state there or before it, and a dash one that wasn't obtained.", "points": ["-5.94 | -11.37 | 2.580 | 3.759", "-4.31 | -8.25 | 1.389 | 2.267", "-2.82 | -5.40 | 0.601 | 1.201", "-1.40 | -2.69 | 0.147 | 0.483", "0.00 | 0.00 | 0.000 | 0.085", "0.25 | 0.48 | 0.004 | 0.048", "0.50 | 0.96 | 0.018 | 0.021", "0.75 | 1.44 | 0.039 | 0.005", "1.00 | 1.92 | 0.069 | 0.000", "2.28 | 4.37 | (0.320) | 0.140", "3.65 | 7.00 | – | 0.598", "5.07 | 9.71 | – | 1.393", "6.60 | 12.64 | – | 2.585"]}, "host_crystal": {"primitive_cell_Å": ["2.8340 -2.8341 0.0000", "-2.8340 0.0000 -2.8340", "2.8340 2.8341 0.0000"], "supercell_matrix": [[3, 6, 3], [3, 0, 3], [3, 0, -3]], "nearest_image_Å": 17, "means_over_directions_in_r²SCAN": {"optical_permittivity": 11.67, "static_permittivity": 13.6, "mean_longitudinal_optical_phonon_meV": 36}, "masses_of_one_band_and_valley_in_HSE06": {"electron": {"density_of_states": 0.061, "harmonic_mean": 0.061}, "hole": {"density_of_states": 0.58, "harmonic_mean": 0.13}}}, "notes_on_the_results": {"notes_with_values_in_HSE06_unless_they_name_another_method": ["In r²SCAN part of the carrier's orbital lies far from the defect's middle, so its values may depend on the cell's size.", "In this host bonds that should be equal can come out slightly unequal. "]}, "run_times": ["HSE06 relaxation and search for lower electronic states in our DFT code, 3 runs (216 atoms): 42 to 47 s each on one H100.", "HSE06 in our DFT code: both charges' relaxations, the points of both curves, and the searches for lower electronic states (216 atoms): 336 s on one H100.", "HSE06 relaxation of the perfect supercell, and band edges in the primitive cell, in our DFT code (216 atoms): 17 s on one H200.", "HSE06 electron–phonon couplings with the band edges in our DFT code (216 atoms): 260 s on one H100.", "DD-r²SCAN in our DFT code: both charges' relaxations, the points of both curves, and the searches for lower electronic states (216 atoms): 455 s on one H100.", "DD-r²SCAN relaxation of the perfect supercell, and band edges in the primitive cell, in our DFT code (216 atoms): 23 s on one H100.", "HISS in our DFT code: both charges' relaxations, the points of both curves, and the searches for lower electronic states (216 atoms): 419 s on one H100.", "HISS relaxation of the perfect supercell, and band edges in the primitive cell, in our DFT code (216 atoms): 28 s on one H200.", "r²SCAN in our DFT code: both charges' relaxations, the points of both curves, and the searches for lower electronic states (216 atoms): 2,798 s on 32 vCPUs (AMD EPYC 9755).", "r²SCAN relaxation of the perfect supercell, and band edges in the primitive cell, in our DFT code (216 atoms): 41 s on 32 vCPUs (AMD EPYC)."]}